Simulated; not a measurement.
{"defect": "W in place of Si", "place": "1.3 Å into the amorphous SiO₂ from interface 2, the C face, (000-1), of 4H-SiC under SiO₂", "stack": "SiO₂ on the polar faces of 4H-SiC", "series": ["an impurity on one Si site of amorphous SiO₂ (at atom Si206) in a stack of SiO₂ on the polar faces of 4H-SiC, by its element"], "model": "The clean cell has 282 atoms and is 11.1 × 11.1 Å in the plane. It repeats 15 Å of 4H-SiC and 11 Å of amorphous SiO₂, with no vacuum. In the plane the 4H-SiC has r²SCAN's lattice constant (a = 3.078 Å). The film is one small, fully bonded network of about 2.2 g/cm³, which stands in for the glass. Interface 1 has 11 Si–O bonds to the film, with one C adatom on three Si. Interface 2 has eight C–Si and three C–O bonds to the film. The cell is one of 48 networks that were annealed by switching bonds under a model of springs, with eight H atoms on chosen sorts of site. The learned potential PET-MAD relaxed the lowest, and r²SCAN chose among eight for a low energy, a clean gap, a small field in the channel and a usual density. The cell was aged until 47 anneals and pushes with PET-MAD proposed nothing that r²SCAN put 0.01 eV lower. r²SCAN then relaxed its atoms and its period. A real interface has many local structures, and this is only one.", "method": "Plane-wave PAW DFT in our DFT code, with waves that fade out about a cutoff of 510 eV and end at 561, the one k-point (¼, ¼, ¼) and 0.01 eV of Gaussian smearing. The meta-GGA r²SCAN and the screened hybrid HSE06 each relaxed all the atoms, at a fixed lattice. The learned potential PET-MAD, which knows no charge, relaxed 48 starts near this site and proposed 16 forms. Rough neutral single points, and then the relaxed states' orbitals, suggested which charges could be stable with the Fermi level between about -1.6 and 4.7 eV on HSE06's scale below. No charge past ±4 was tried, nor past ±2 in a cell that differs from the clean one only by an O atom or an added H. r²SCAN relaxed the likeliest forms, and some that were built by rule, with the charge +4, +3, +2, +1, 0, −1, −2, −3 or −4. In each charge that it held, it also relaxed any new form among the lowest two that another learned potential found from those forms and 32 or more distortions. That search had two rounds, whose starts and forms are counted together, repeats included. The second had more and other distortions, and handed up to twice as many forms to r²SCAN. HSE06 relaxed the lowest of them and further starts, with the charge +2, +1, 0, −1 or −2. Each charge's lowest state was then solved again, in every functional, with a free spin and a search for lower electronic states. A charge counts only if it stays at the defect. Its periodic images are removed by this study's own solution of Komsa and Pasquarello's model, with a Gaussian charge and a fitted dipole between layers of calculated permittivity, lined up at the far atoms. As a check, HSE06 relaxed each state again in a cell of twice the area, without that search. A layer's band edges are calculated apart, in the same functional on a k-mesh, and lined up by the potential at its inner atoms. They are the bulk material's, and lack a thin layer's confinement, though a monolayer's are those of the lone sheet. A crystal's have r²SCAN's shift from spin–orbit coupling, which nothing else has, and a glass's lie in the tails of its bands. No energy has vibrations or temperature.", "known_errors": "Against 10 measured levels of dangling bonds at Si and SiC under SiO₂, HSE06 was 0.58 eV off on average (28% of the gap). That failed our check, as it did no better between like cases than predicting no change. On Si its +1/0 levels were on average 0.31 eV too low (28%), and its 0/−1 levels 0.13 eV too high (12%). On SiC those of a C adatom over a second-layer C, which may not be the measured centre, were 2.01 eV too high (62%). On the hollow site, which was tried afterwards, its +1/0 level was 0.43 eV too low (13%), and its 0/−1 level 0.92 eV too high (28%). Against 46 measured levels of main-group defects in bulk crystals, placed in the middle of such stacks' channels, HSE06 gave a value for 43, and was 0.13 eV off on average (7% of the gap). That missed our marks, but beat predicting no change between like cases. Against 24 measured levels of transition metals placed likewise, HSE06 was 0.18 eV off on average (13% of the gap). That passed our check. Against 9 measured levels in insulators, which are less surely assigned, HSE06 gave a value for 7, and was 0.54 eV off on average (8% of the insulator's calculated gap), mostly too low. That missed our marks, but beat predicting no change between like cases. Against 36 measured valence offsets at insulators, HSE06 was 0.73 eV off on average (36% of their size), mostly too low. That missed our marks, but beat predicting no change between like cases. HSE06's isotropic hyperfine couplings were a median of 22% from 9 measured ones. That missed our marks, but beat predicting no change between like cases. This stack's HSE06 barrier for holes from 4H-SiC into amorphous SiO₂, at its (0001) face, is 0.64 eV (23%) under the median of 4 laboratories' measurements, which span 1.1 eV. This stack's HSE06 barrier for electrons from the valence edge of 4H-SiC into amorphous SiO₂, at its (0001) face, is 0.72 eV (12%) under one laboratory's measurement. A 4×4 k-mesh moved r²SCAN's formation energies of seven defects by up to 0.03 eV (about 1%) in a stack on Si that is 12 Å wide, and a Si vacancy's by 0.18 eV (about 5%) in one of 11 Å. The search for forms had one round unless the method says two, and it can miss a lower one, above all in a glass. After one round, a harder search put some charge over 0.1 eV lower in r²SCAN in 18 of 70 random defects, by 0.55 eV on average (19% of those formation energies) and up to 1.3. After two, a third round did so in 8 of 50 others, by 0.47 eV on average (23% of those formation energies) and up to 1.0. A state with fewer than two unpaired electrons had our DFT code's light search for lower electronic states, and its standard one lowered none of 180 such states. In 139 defects, VASP's r²SCAN levels on the same structures differed by 0.02 eV on average (0.8% of the first layer's HSE06 gap).", "notes": ["In HSE06 these atoms have left their sites in the clean stack, by up to 1.8 Å: in charge −1 and −2, O251. The energies and levels of such a charge include that rearrangement.", "The defect may have further levels in its own layer's wider gap, since a charge whose orbital lies in the bands of 4H-SiC can't be kept on it here.", "At a level outside the gap of 4H-SiC, one of the two charges would in time give its carrier to those bands. It stays at the defect here, since this thin cell's gap is wider or its own atoms hold it."], "conventions": "Edges, levels and orbitals count from each functional's own valence edge of 4H-SiC, where that layer comes nearest to the defect. A formation energy has the Fermi level there, and exchanges atoms with bcc W and Si. A solid element has its r²SCAN structure, a dense k-mesh, and no spin unless it's Cr, Mn, Fe, Co or Ni. A hybrid's energy for a metal is a doubtful zero, as the program often warned there of an unstable state, and its search lowered Co and Ni by 0.1 to 0.3 eV an atom. Atoms keep their numbers in the clean stack. The near atoms' places count from the defect's centre, with z across the layers. Each is at its periodic image nearest that, so a bond may cross the cell's edge. An IAO charge is an atom's charge in our DFT code's intrinsic atomic orbitals. A distortion includes any shift of whole layers against each other, which so small a cell can exaggerate.", "the_site_in_the_clean_stack_in_HSE06": {"atoms": [{"atom": "Si206", "bonds_angstrom": ["O 1.598", "O 1.605", "O 1.612", "C 1.846"], "bond_angles_degrees": [105.8, 107.1, 109.1, 110.7, 110.8, 113.3], "iao_charge": 1.66}]}, "band_edges_eV": {"HSE06": {"4H-SiC": {"valence": 0.0, "conduction": 3.13}, "amorphous SiO₂": {"valence": -2.3, "conduction": 5.18}}, "HISS": {"4H-SiC": {"valence": 0.0, "conduction": 3.67}, "amorphous SiO₂": {"valence": -2.62, "conduction": 5.92}}, "TASK": {"4H-SiC": {"valence": 0.0, "conduction": 2.96}, "amorphous SiO₂": {"valence": -2.06, "conduction": 6.44}}, "r²SCAN": {"4H-SiC": {"valence": 0.0, "conduction": 2.6}, "amorphous SiO₂": {"valence": -1.87, "conduction": 4.5}}, "G₀W₀ from HSE06, in the bulk crystal, on HSE06's scale, with no like correction to the defect's levels": {"known_error": "G₀W₀'s edges aren't shown to be better than the hybrids'. It has no vertex terms or vibrations, its gap of Si is 1.41 eV, or 26% over the 1.12 measured at room temperature, and a start from r²SCAN made seven crystals' gaps 6 to 15% narrower.", "4H-SiC": {"valence": -0.68, "conduction": 3.01}}}, "lowest held charges as the Fermi level rises through the gap of 4H-SiC": {"HSE06": ["+2", "+1", "0", "−1"], "HISS": ["+2", "+1", "0", "−1"], "TASK": ["+2", "+1", "0", "−1"], "r²SCAN": ["+2", "+1", "0", "−1"]}, "charge_transition_levels": [{"charges": "+2/+1", "eV": {"HSE06": 0.68, "HISS": 0.74, "TASK": 0.49, "r²SCAN": 0.41}, "against 4H-SiC": {"in the gap": ["HSE06", "HISS", "TASK", "r²SCAN"]}, "in_HSE06": {"both_charges_can_be_the_lowest": true, "from the edges of 4H-SiC, eV": {"over_valence": 0.68, "under_conduction": 2.45}, "from the edges of amorphous SiO₂, eV": {"over_valence": 2.98, "under_conduction": 4.5}, "at the fixed atoms of charge +2": {"vertical_level_eV": 1.48, "relaxation_energy_eV": 0.79}, "at the fixed atoms of charge +1": {"vertical_level_eV": -0.03}, "eV in a cell of twice the area": 0.72}}, {"charges": "+1/0", "eV": {"HSE06": 1.82, "HISS": 1.97, "TASK": 1.55, "r²SCAN": 1.5}, "against 4H-SiC": {"in the gap": ["HSE06", "HISS", "TASK", "r²SCAN"]}, "in_HSE06": {"both_charges_can_be_the_lowest": true, "mass_weighted_distortion_angstrom_root_u": 2.2, "from the edges of 4H-SiC, eV": {"over_valence": 1.82, "under_conduction": 1.31}, "from the edges of amorphous SiO₂, eV": {"over_valence": 4.12, "under_conduction": 3.36}, "at the fixed atoms of charge +1": {"vertical_level_eV": 2.54, "relaxation_energy_eV": 0.72}, "at the fixed atoms of charge 0": {"vertical_level_eV": 1.07, "relaxation_energy_eV": 0.75}, "eV in a cell of twice the area": 1.79}}, {"charges": "0/−1", "eV": {"HSE06": 2.83, "HISS": 3.47, "TASK": 2.12, "r²SCAN": 2.18}, "against 4H-SiC": {"in the gap": ["HSE06", "HISS", "TASK", "r²SCAN"]}, "in_HSE06": {"both_charges_can_be_the_lowest": true, "mass_weighted_distortion_angstrom_root_u": 10.6, "note": "The two charges differ in their bonds, so the distortion and any relaxation energy include that rebonding, which may have a barrier.", "from the edges of 4H-SiC, eV": {"over_valence": 2.83, "under_conduction": 0.31}, "from the edges of amorphous SiO₂, eV": {"over_valence": 5.12, "under_conduction": 2.35}, "at the fixed atoms of charge −1": {"vertical_level_eV": 1.69, "relaxation_energy_eV": 1.13}, "eV in a cell of twice the area": 2.94}}, {"charges": "−1/−2", "eV": {"HSE06": 4.08, "HISS": 4.56, "TASK": 3.87, "r²SCAN": 3.5}, "against 4H-SiC": {"over the conduction edge": ["HSE06", "HISS", "TASK", "r²SCAN"]}, "in_HSE06": {"both_charges_can_be_the_lowest": true, "mass_weighted_distortion_angstrom_root_u": 1.4, "from the edges of 4H-SiC, eV": {"over_valence": 4.08, "under_conduction": -0.94}, "from the edges of amorphous SiO₂, eV": {"over_valence": 6.37, "under_conduction": 1.1}, "at the fixed atoms of charge −2": {"vertical_level_eV": 3.55, "relaxation_energy_eV": 0.52}, "eV in a cell of twice the area": 4.1}}], "U = E(q+1) + E(q−1) − 2E(q), in eV, by q": {"+1": {"HSE06": 1.14, "HISS": 1.23, "TASK": 1.06, "r²SCAN": 1.09}, "0": {"HSE06": 1.01, "HISS": 1.5, "TASK": 0.57, "r²SCAN": 0.68}, "−1": {"HSE06": 1.25, "HISS": 1.09, "TASK": 1.75, "r²SCAN": 1.32}}, "charge_states": [{"charge": "+2", "formation_energy_eV": {"HSE06": 3.48, "HISS": 3.39, "r²SCAN": 4.02}, "in_HSE06": {"net_spin_moment_mu_B": 0, "atoms": [{"atom": "W283", "bonds_angstrom": {"O237": 1.75, "O251": 1.765, "O266": 1.773, "C11": 1.917}, "bond_angles_degrees": [102.3, 108.3, 108.9, 110.4, 112.4, 113.9], "iao_charge": 1.89}], "new_bonds_angstrom": {"C11–W283": 1.92, "O237–W283": 1.75, "O251–W283": 1.77, "O266–W283": 1.77}, "largest_move_of_a_host_atom_angstrom": {"within 5 Å": 0.24, "beyond": 0.07}, "localised_orbitals": [{"eV": 1.08, "spin": "both", "filling": 0.0, "share_on_the_near_atoms": 0.91, "largest_shares": {"W283": 0.49, "O237": 0.09, "C11": 0.09}}, {"eV": 1.09, "spin": "both", "filling": 0.0, "share_on_the_near_atoms": 0.92, "largest_shares": {"W283": 0.49, "C11": 0.09, "O266": 0.08, "O251": 0.08}}, {"eV": 2.61, "spin": "both", "filling": 0.0, "share_on_the_near_atoms": 0.67, "largest_shares": {"W283": 0.27, "O237": 0.1, "O266": 0.07, "O251": 0.05}}], "included_correction_for_periodic_images_eV": 0.55, "near_atoms_angstrom": {"W283": [0.04, -0.19, 0.14], "O266": [0.85, 1.31, -0.33], "O251": [-1.64, -0.3, -0.41], "O237": [1.0, -1.55, -0.38], "C11": [0.06, -0.38, 2.05], "H187": [-0.91, 2.6, 1.0], "Si213": [2.41, 1.82, 0.14], "Si198": [-3.11, 0.12, 0.27], "Si16": [-1.29, 0.85, 2.73], "Si27": [1.85, 0.12, 2.72], "Si209": [1.0, -3.17, 0.14], "C2": [-0.8, 2.53, 2.09], "H186": [3.06, -1.12, 1.03], "Si21": [-0.38, -2.19, 2.71], "C5": [2.28, 1.79, 1.99], "H185": [-2.12, -2.72, 1.05], "O263": [3.38, 1.07, -0.84]}}, "change of HSE06's formation energy in a cell of twice the area, eV": -0.07}, {"charge": "+1", "formation_energy_eV": {"HSE06": 4.16, "HISS": 4.13, "r²SCAN": 4.43}, "in_HSE06": {"net_spin_moment_mu_B": 1, "atoms": [{"atom": "W283", "bonds_angstrom": {"O237": 1.788, "O266": 1.801, "O251": 1.81, "C11": 2.036}, "bond_angles_degrees": [95.4, 106.0, 107.8, 111.8, 116.2, 117.7], "iao_charge": 1.69}], "new_bonds_angstrom": {"C11–W283": 2.04, "O237–W283": 1.79, "O251–W283": 1.81, "O266–W283": 1.8}, "largest_move_of_a_host_atom_angstrom": {"within 5 Å": 0.43, "beyond": 0.18}, "hirshfeld_spins": {"W283": 0.7}, "hyperfine_couplings_MHz": [{"atom": "W283", "isotope": "W-183", "isotropic": -29.2, "principal_values": [-84.6, -21.5, 18.4]}, {"atom": "Si16", "isotope": "Si-29", "isotropic": -46.5, "principal_values": [-52.3, -43.9, -43.3]}, {"atom": "O237", "isotope": "O-17", "isotropic": -24.8, "principal_values": [-43.7, -16.5, -14.1]}, {"atom": "Si27", "isotope": "Si-29", "isotropic": -34.5, "principal_values": [-41.3, -31.3, -31.0]}], "localised_orbitals": [{"eV": 0.17, "spin": "up", "filling": 1.0, "share_on_the_near_atoms": 0.9, "largest_shares": {"W283": 0.51, "C11": 0.09, "O251": 0.08, "O237": 0.08}}, {"eV": 2.14, "spin": "up", "filling": 0.0, "share_on_the_near_atoms": 0.92, "largest_shares": {"W283": 0.53, "O266": 0.1}}, {"eV": 2.45, "spin": "down", "filling": 0.0, "share_on_the_near_atoms": 0.91, "largest_shares": {"W283": 0.52, "O266": 0.09, "O237": 0.08}}, {"eV": 2.7, "spin": "down", "filling": 0.0, "share_on_the_near_atoms": 0.83, "largest_shares": {"W283": 0.46, "O251": 0.08, "C11": 0.07}}], "included_correction_for_periodic_images_eV": 0.16, "near_atoms_angstrom": {"W283": [0.0, -0.04, 0.07], "O266": [0.8, 1.54, -0.28], "O251": [-1.67, -0.25, -0.59], "O237": [0.9, -1.53, -0.37], "C11": [0.08, -0.36, 2.08], "H187": [-0.91, 2.62, 1.02], "Si213": [2.39, 1.85, 0.15], "Si198": [-3.06, 0.11, 0.23], "Si16": [-1.24, 0.83, 2.72], "Si209": [0.99, -3.09, 0.15], "Si27": [1.81, 0.11, 2.72], "C2": [-0.8, 2.55, 2.11], "H186": [3.04, -1.12, 1.04], "Si21": [-0.36, -2.13, 2.69], "C5": [2.29, 1.79, 2.01], "O263": [3.28, 1.02, -0.87], "H185": [-2.1, -2.7, 1.05]}}, "change of HSE06's formation energy in a cell of twice the area, eV": -0.04, "higher_forms_without_the_electronic_search": {"r²SCAN": [{"eV_higher": 1.83, "net_spin_moment_mu_B": 1, "new_bonds_angstrom": {"Si198–W283": 2.65, "O237–W283": 1.79, "O251–W283": 1.68, "O266–W283": 1.81}, "broken_bonds_angstrom": {"Si198–O251": 3.22}}]}}, {"charge": "0", "formation_energy_eV": {"HSE06": 5.98, "HISS": 6.11, "r²SCAN": 5.93}, "in_HSE06": {"net_spin_moment_mu_B": 2, "atoms": [{"atom": "W283", "bonds_angstrom": {"O251": 1.838, "O237": 1.841, "O266": 1.866, "C11": 2.133}, "bond_angles_degrees": [87.9, 108.9, 112.3, 113.5, 113.7, 117.0], "iao_charge": 1.44}], "new_bonds_angstrom": {"C11–W283": 2.13, "O237–W283": 1.84, "O251–W283": 1.84, "O266–W283": 1.87}, "largest_move_of_a_host_atom_angstrom": {"within 5 Å": 0.55, "beyond": 0.19}, "hirshfeld_spins": {"W283": 1.44}, "hyperfine_couplings_MHz": [{"atom": "W283", "isotope": "W-183", "isotropic": -22.6, "principal_values": [-35.5, -33.2, 0.9]}, {"atom": "O237", "isotope": "O-17", "isotropic": -9.4, "principal_values": [-23.1, -3.7, -1.3]}, {"atom": "Si16", "isotope": "Si-29", "isotropic": -20.9, "principal_values": [-22.3, -20.4, -20.0]}, {"atom": "O251", "isotope": "O-17", "isotropic": -7.8, "principal_values": [-19.7, -2.4, -1.3]}], "localised_orbitals": [{"eV": 1.41, "spin": "up", "filling": 1.0, "share_on_the_near_atoms": 0.92, "largest_shares": {"W283": 0.56, "O237": 0.12}}, {"eV": 1.52, "spin": "up", "filling": 1.0, "share_on_the_near_atoms": 0.95, "largest_shares": {"W283": 0.58, "O266": 0.1, "O251": 0.09}}], "included_correction_for_periodic_images_eV": 0.0, "near_atoms_angstrom": {"W283": [0.0, 0.0, 0.0], "O251": [-1.72, -0.27, -0.61], "O237": [1.1, -1.45, -0.24], "O266": [0.83, 1.6, -0.48], "C11": [0.06, -0.39, 2.1], "H187": [-0.89, 2.6, 1.01], "Si213": [2.34, 1.85, 0.09], "Si16": [-1.22, 0.8, 2.69], "Si198": [-3.05, 0.12, 0.22], "Si209": [1.03, -3.01, 0.18], "Si27": [1.77, 0.09, 2.7], "C2": [-0.8, 2.54, 2.1], "H186": [3.03, -1.12, 1.06], "Si21": [-0.36, -2.12, 2.69], "C5": [2.26, 1.77, 1.98], "H185": [-2.09, -2.7, 1.06], "O263": [3.33, 1.07, -0.89]}}, "change of HSE06's formation energy in a cell of twice the area, eV": -0.06, "higher_forms_without_the_electronic_search": {"HSE06": [{"eV_higher": 0.38, "net_spin_moment_mu_B": 0, "new_bonds_angstrom": {"C11–W283": 2.35, "Si198–W283": 2.6, "O237–W283": 1.81, "O251–W283": 1.71, "O266–W283": 1.82}, "broken_bonds_angstrom": {"Si198–O251": 2.79}}], "r²SCAN": [{"eV_higher": 0.15, "net_spin_moment_mu_B": 0, "new_bonds_angstrom": {"C11–W283": 2.38, "Si198–W283": 2.59, "O237–W283": 1.81, "O251–W283": 1.72, "O266–W283": 1.83}, "broken_bonds_angstrom": {"Si198–O251": 2.81}}, {"eV_higher": 0.2, "net_spin_moment_mu_B": 0, "new_bonds_angstrom": {"C11–W283": 2.13, "O237–W283": 1.81, "O251–W283": 1.84, "O266–W283": 1.83}}]}}, {"charge": "−1", "formation_energy_eV": {"HSE06": 8.81, "HISS": 9.57, "r²SCAN": 8.11}, "in_HSE06": {"net_spin_moment_mu_B": 1, "atoms": [{"atom": "W283", "bonds_angstrom": {"O251": 1.709, "O237": 1.857, "O266": 1.893, "Si198": 2.507, "C11": 2.566}, "iao_charge": 1.44}, {"atom": "Si198", "bonds_angstrom": {"O246": 1.656, "O282": 1.699, "C1": 1.892, "W283": 2.507}, "bond_angles_degrees": [102.5, 102.6, 109.8, 111.9, 113.5, 115.6], "iao_charge": 1.06, "iao_charge_in_the_clean_stack": 1.66}, {"atom": "O251", "bonds_angstrom": {"W283": 1.709}, "iao_charge": -0.59, "iao_charge_in_the_clean_stack": -0.9}], "new_bonds_angstrom": {"C11–W283": 2.57, "Si198–W283": 2.51, "O237–W283": 1.86, "O251–W283": 1.71, "O266–W283": 1.89}, "broken_bonds_angstrom": {"Si198–O251": 2.83}, "largest_move_of_a_host_atom_angstrom": {"within 5 Å": 1.81, "beyond": 0.19}, "hirshfeld_spins": {"W283": 0.7}, "hyperfine_couplings_MHz": [{"atom": "W283", "isotope": "W-183", "isotropic": -51.5, "principal_values": [-118.3, -46.5, 10.4]}, {"atom": "Si198", "isotope": "Si-29", "isotropic": 61.6, "principal_values": [55.5, 62.7, 66.7]}, {"atom": "O237", "isotope": "O-17", "isotropic": -25.1, "principal_values": [-39.7, -20.1, -15.4]}, {"atom": "O266", "isotope": "O-17", "isotropic": -5.1, "principal_values": [-24.3, 4.0, 5.0]}], "localised_orbitals": [{"eV": 0.77, "spin": "up", "filling": 1.0, "share_on_the_near_atoms": 0.71, "largest_shares": {"C11": 0.34, "O251": 0.1, "W283": 0.09, "Si198": 0.07}}, {"eV": 0.81, "spin": "down", "filling": 1.0, "share_on_the_near_atoms": 0.73, "largest_shares": {"C11": 0.32, "W283": 0.1, "O251": 0.09, "Si198": 0.09}}, {"eV": 2.13, "spin": "up", "filling": 1.0, "share_on_the_near_atoms": 0.94, "largest_shares": {"W283": 0.54, "O266": 0.09}}], "included_correction_for_periodic_images_eV": 0.07, "near_atoms_angstrom": {"W283": [-0.34, -0.01, -0.45], "O266": [0.69, 1.57, -0.25], "O237": [0.78, -1.5, -0.41], "C11": [0.03, -0.37, 2.06], "O251": [-1.06, 0.13, -1.99], "Si198": [-2.73, 0.07, 0.3], "Si213": [2.23, 1.82, 0.16], "H187": [-0.87, 2.57, 1.06], "Si16": [-1.19, 0.8, 2.71], "Si209": [0.98, -2.99, 0.15], "Si27": [1.72, 0.1, 2.66], "H186": [3.02, -1.11, 1.04], "Si21": [-0.36, -2.06, 2.67], "C2": [-0.8, 2.55, 2.15], "O263": [3.22, 0.98, -0.78], "C5": [2.25, 1.79, 2.03], "H185": [-2.11, -2.68, 1.08], "O246": [-3.23, 1.54, -0.28], "C1": [-2.93, 0.28, 2.17], "O282": [-3.71, -1.2, -0.25]}}, "change of HSE06's formation energy in a cell of twice the area, eV": 0.05, "higher_forms_without_the_electronic_search": {"r²SCAN": [{"eV_higher": 0.07, "net_spin_moment_mu_B": 1, "new_bonds_angstrom": {"C11–W283": 2.47, "Si209–W283": 2.48, "O237–W283": 1.73, "O251–W283": 1.85, "O266–W283": 1.89}, "broken_bonds_angstrom": {"Si209–O237": 2.68}}, {"eV_higher": 0.32, "net_spin_moment_mu_B": 1, "new_bonds_angstrom": {"C11–W283": 2.29, "O237–W283": 1.86, "O251–W283": 1.81, "O266–W283": 1.9}}]}}, {"charge": "−2", "formation_energy_eV": {"HSE06": 12.88, "HISS": 14.13, "r²SCAN": 11.61}, "in_HSE06": {"net_spin_moment_mu_B": 0, "atoms": [{"atom": "W283", "bonds_angstrom": {"O251": 1.714, "O237": 1.903, "O266": 1.952, "Si198": 2.411, "C11": 2.64}, "iao_charge": 1.21}, {"atom": "Si198", "bonds_angstrom": {"O246": 1.679, "O282": 1.745, "C1": 1.918, "W283": 2.411}, "bond_angles_degrees": [101.4, 105.6, 107.0, 107.4, 116.3, 117.4], "iao_charge": 0.95, "iao_charge_in_the_clean_stack": 1.66}, {"atom": "O251", "bonds_angstrom": {"W283": 1.714}, "iao_charge": -0.63, "iao_charge_in_the_clean_stack": -0.9}], "new_bonds_angstrom": {"C11–W283": 2.64, "Si198–W283": 2.41, "O237–W283": 1.9, "O251–W283": 1.71, "O266–W283": 1.95}, "broken_bonds_angstrom": {"Si198–O251": 2.8}, "largest_move_of_a_host_atom_angstrom": {"within 5 Å": 1.86, "beyond": 0.19}, "localised_orbitals": [{"eV": 1.62, "spin": "both", "filling": 1.0, "share_on_the_near_atoms": 0.75, "largest_shares": {"C11": 0.36, "W283": 0.09, "O251": 0.08, "Si198": 0.08}}, {"eV": 3.83, "spin": "both", "filling": 1.0, "share_on_the_near_atoms": 0.89, "largest_shares": {"W283": 0.49, "Si198": 0.1}}], "included_correction_for_periodic_images_eV": 0.38, "near_atoms_angstrom": {"W283": [-0.38, -0.01, -0.5], "O237": [0.86, -1.46, -0.39], "O266": [0.65, 1.62, -0.22], "C11": [0.05, -0.38, 2.08], "O251": [-1.08, 0.2, -2.05], "Si198": [-2.66, 0.08, 0.26], "Si213": [2.19, 1.83, 0.15], "H187": [-0.85, 2.56, 1.05], "Si16": [-1.19, 0.8, 2.65], "Si209": [0.99, -2.95, 0.14], "Si27": [1.71, 0.1, 2.65], "H186": [3.01, -1.1, 1.04], "Si21": [-0.36, -2.06, 2.66], "O263": [3.18, 0.98, -0.81], "C2": [-0.79, 2.57, 2.14], "C5": [2.26, 1.8, 2.03], "H185": [-2.1, -2.65, 1.08], "C1": [-2.92, 0.29, 2.15], "O246": [-3.33, 1.5, -0.32], "O282": [-3.73, -1.19, -0.27]}}, "change of HSE06's formation energy in a cell of twice the area, eV": 0.07, "higher_forms_without_the_electronic_search": {"r²SCAN": [{"eV_higher": 0.03, "net_spin_moment_mu_B": 0, "new_bonds_angstrom": {"C11–W283": 2.65, "Si198–W283": 2.43, "O237–W283": 1.9, "O251–W283": 1.72, "O266–W283": 1.94}, "broken_bonds_angstrom": {"Si198–O251": 2.83}}, {"eV_higher": 0.11, "net_spin_moment_mu_B": 0, "new_bonds_angstrom": {"C11–W283": 2.49, "Si209–W283": 2.47, "O237–W283": 1.73, "O251–W283": 1.89, "O266–W283": 1.91}, "broken_bonds_angstrom": {"Si209–O237": 2.74}}, {"eV_higher": 0.15, "net_spin_moment_mu_B": 0, "new_bonds_angstrom": {"C11–W283": 2.71, "Si213–W283": 2.45, "O237–W283": 1.92, "O251–W283": 1.89, "O266–W283": 1.72}, "broken_bonds_angstrom": {"Si213–O266": 2.8}}]}}], "to_add_to_HSE06's_formation_energies_eV": {"with Si from amorphous SiO₂ that is in equilibrium with the element O": -8.58}, "charges_tried_and_not_held": {"r²SCAN": {"+4": "a hole lay in the stack's own filled states, wholly or in part", "+3": "a hole lay in the stack's own filled states, wholly or in part", "−3": "an electron lay in the stack's own empty states, wholly or in part", "−4": "an electron lay in the stack's own empty states, wholly or in part"}}, "agreement_of_the_functionals": {"formation_energies_of_one_sign": "5 of 5"}, "run_times": ["r²SCAN relaxation in our DFT code (282 atoms): 48 s on 16 vCPUs (AMD EPYC).", "search of the defect's forms with the learned potential PET-MAD, 2 runs (282 atoms): 299 to 478 s each on 16 vCPUs (AMD EPYC).", "r²SCAN single point with a search for lower states in our DFT code (282 atoms): 100 s on 16 vCPUs (AMD EPYC).", "r²SCAN rough single points on the proposed forms in our DFT code, 3 runs (282 atoms): 100 to 130 s each on 16 vCPUs (AMD EPYC 9755, Intel Xeon 6975P-C).", "r²SCAN relaxation in our DFT code, 29 runs (282 atoms): 12 to 33 s each on one H100.", "relaxations with a learned potential, and not DFT, 10 runs (282 atoms): 8 to 20 s each on one shared H100.", "r²SCAN single point with a search for lower states in our DFT code, 5 runs (282 atoms): 15 to 37 s each on one H100.", "HSE06 relaxation in our DFT code (282 atoms): 221 s on 16 vCPUs (AMD EPYC).", "HSE06 single point with a search for lower states in our DFT code (282 atoms): 29 s on one H200.", "HSE06 relaxation in our DFT code, 12 runs (282 to 564 atoms): 20 to 185 s each on one H100.", "HSE06 single point with a search for lower states in our DFT code, 11 runs (282 atoms): 35 to 135 s each on one H100.", "HISS single point with a search for lower states in our DFT code, 5 runs (282 atoms): 52 to 113 s each on one H100.", "HISS single point with a search for lower states in our DFT code (282 atoms): 53 s on one H200.", "TASK single point with a search for lower states in our DFT code, 5 runs (282 atoms): 14 to 30 s each on one H100.", "TASK single point with a search for lower states in our DFT code (282 atoms): 84 s on 16 vCPUs (AMD EPYC).", "HSE06 relaxation in our DFT code (564 atoms): 32 s on one H200."]}